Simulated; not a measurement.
{"formula": "ZrPt9Ga2", "space_group": "P4/mmm", "property": "plasma frequency and Fermi velocity", "method": {"name": "r²SCAN", "program": "The DFT code and BoltzTraP2 26.3.1", "known_error": "In our tests on 28 metals, its plasma frequencies missed the measured ones by 13% in the median and were mostly too high, most of all in the magnets Fe and FeSn, at 1.7 and 2.6 times the measured."}, "notes": ["BoltzTraP2 interpolated the bands from 300 irreducible k-points. The sums over the Fermi surface are at 300 K, without spin–orbit coupling. The plasma frequency is Drude's, unscreened. All electrons are taken to have one mean free path λ, which isn't calculated. Correlations that make electrons heavier are left out."], "structure": {"cell": {"a": 3.959, "c": 11.782}, "sites": [["Zr", "1a", 0, 0, 0], ["Pt", "1c", 0.5, 0.5, 0], ["Pt", "2e", 0, 0.5, 0.5], ["Pt", "2h", 0.5, 0.5, 0.3358], ["Pt", "4i", 0, 0.5, 0.171], ["Ga", "2g", 0, 0, 0.3403]], "relaxed_in": "r²SCAN", "starting_structure": "a calculated one from the Alexandria database"}, "values": {"plasma_frequency_eV": 3.48, "rms_fermi_velocity_1e5_m_per_s": 3.45, "resistivity_times_mean_free_path_1e-16_ohm_m2": 15.5, "lowest_plasma_frequency_eV": 3.35, "highest_plasma_frequency_eV": 3.54, "resistivity_times_mean_free_path_along_best_axis_1e-16_ohm_m2": 14.7, "resistivity_times_mean_free_path_along_worst_axis_1e-16_ohm_m2": 17.5}, "ground_state": {"method": "r²SCAN", "program": "dft", "energy_above_hull_meV_per_atom": 4, "magnetic_order": "none"}, "notes_on_the_results": {"notes": ["The plasma frequency is 3.54 eV in the ab plane and 3.35 along c, with a root mean square of 3.48. On their own k-mesh, these sums have 0.60 states per eV and atom at the Fermi level.", "The resistivity times λ is 14.7 × 10⁻¹⁶ Ω m² in the ab plane and 17.5 along c, with a harmonic mean of 15.5."]}, "run_times": {"this_property": ["r²SCAN single point with band energies (12 atoms, 256 k-points, bands at 56 k-points): 26 s on 4 vCPUs (AMD EPYC).", "r²SCAN single point with band energies, 4 runs (12 atoms, 256 k-points): from 10 s (bands at 126 k-points) to 35 s (bands at 320 k-points) on 16 vCPUs, summing to 76 s.", "BoltzTraP2, band interpolation and Boltzmann transport, 3 runs (12 atoms, 9 bands): from 3 s (56 irreducible k-points) to 5 s (300 irreducible k-points) on 4 vCPUs (AMD EPYC), summing to 12 s.", "Together these used 23 vCPU-minutes."]}}